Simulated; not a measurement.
{"formula": "MnAu6Ga2", "space_group": "C2/c", "property": "magnetic ground state among collinear orders", "method": {"name": "r²SCAN", "program": "dft", "known_error": "On metals of V to Ni other than oxides and halides in our tests, it told rightly whether a magnet has a net moment or is an antiferromagnet in 82 of 96, made strong magnets' net moments 14% too large on average, and gave moments to 13 of 22 that have no magnetic order. Its competing phases and elements may have used any of our builds. Put on one zero, their energies agreed within 0.13 meV per atom in nine of ten, but about one magnetic run in fifty ended in another state."}, "notes": ["The moments are spins alone, and a site's is that within a sphere whose radius is about 0.4 of its atom's shortest bond.", "A label such as Au2 counts that element's sites, in the structure's order.", "The values with spin–orbit coupling rest on a further run, with no atom moved and the spins started along c. All the others leave it out.", "Moments that are too large can reverse the polarisation's sign, as they do in iron.", "In our tests r²SCAN made most magnetic metals' net moments too large, a few by over half. A weak moment can be several times too large, and even a large one may not be real."], "caution": "Some of these results are doubtful; see the notes after them.", "structure": {"cell": {"a": 16.234, "b": 9.197, "c": 4.283, "beta": 98.76}, "sites": [["Mn", "4e", 0, 0.1365, 0.25], ["Au", "8f", 0.0645, 0.3888, 0.5379], ["Au", "8f", 0.1061, 0.1045, 0.8047], ["Au", "8f", 0.246, 0.1052, 0.3557], ["Ga", "8f", 0.1599, 0.3373, 0.1039]], "relaxed_in": "r²SCAN", "starting_structure": "a calculated one from the Alexandria database"}, "values": {"magnetic_order": "ferromagnetic", "kind_of_order_is_decided_in_this_method": false, "net_moment_μB_per_formula_unit": 4.47, "magnetisation_T": 0.33, "site_moments_μB": {"Mn": 4.25, "Au2": 0.05}, "spin_polarisation_at_fermi_level_percent": -8, "with_spin_orbit": {"sizes_of_spin_moments_μB": {"Mn": 4.22}, "net_spin_moment_μB_per_formula_unit": 4.33}, "without_it_on_the_same_k_points": {"sizes_of_spin_moments_μB": {"Mn": 4.23}, "net_spin_moment_μB_per_formula_unit": 4.34}, "list_of_orders": [{"order": "spins opposed in none of the Mn–Mn pairs at 3.29 Å, none at 7.03 Å and all at 8.37 Å", "energy_meV_per_magnetic_atom": -3.2}, {"order": "spins opposed in all of the Mn–Mn pairs at 3.29 Å, all at 7.03 Å and all at 8.37 Å", "energy_meV_per_magnetic_atom": -2.5}, {"order": "parallel spins", "energy_meV_per_magnetic_atom": 0}, {"order": "spins opposed in half of the Mn–Mn pairs at 3.29 Å, half at 7.03 Å and all at 8.37 Å", "energy_meV_per_magnetic_atom": 1.6}]}, "ground_state": {"method": "r²SCAN", "program": "dft", "energy_above_hull_meV_per_atom": 68}, "notes_on_the_results": {"notes": ["By their coarse meshes of k-points, the list's energies can be several meV off.", "The polarisation is averaged over about 0.1 eV, and is negative since it favours the minority spin.", "The magnetic order is undecided, since the lowest states are too close to rank with confidence. The values are for one of them.", "This is the lowest state found from 14 collinear starts. The list's distances and energies, per Mn, are from rougher runs with fewer k-points, on the structure relaxed from parallel spins. The differences below zero are too small for those runs to tell, and the lowest had no final run. The list leaves out further states, from +1.7 up."]}}